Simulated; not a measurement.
{"formula": "SrCr2O4", "space_group": "P2_1/m", "property": "magnetic ground state among collinear orders", "method": {"name": "r²SCAN+U (U = 1 eV on Cr)", "program": "dft", "known_error": "On oxides and halides with a U in our tests, it told rightly whether a magnet has a net moment or is an antiferromagnet in 158 of 184, missed measured ordered moments by 0.3 μB on average, and gave an order to 10 of 11 that really have none. Its competing phases and elements may have used any of our builds. Put on one zero, their energies agreed within 0.13 meV per atom in nine of ten, but about one magnetic run in fifty ended in another state."}, "notes": ["The moments are spins alone, and a site's is that within a sphere whose radius is about 0.4 of its atom's shortest bond.", "A label such as Cr1 counts that element's sites, in the structure's order.", "In our tests on oxides, the gap in r²SCAN with a U missed measured ones by 0.5 eV on average, and was about as often too wide as too narrow."], "caution": "Some of these results are doubtful; see the notes after them.", "structure": {"cell": {"a": 5.809, "b": 3.977, "c": 7.446, "beta": 101.38}, "sites": [["Sr", "2e", 0.2305, 0.25, 0.4267], ["Cr", "2e", 0.348, 0.25, 0.8765], ["Cr", "2e", 0.8457, 0.25, 0.8898], ["O", "2e", 0.0414, 0.25, 0.6984], ["O", "2e", 0.1478, 0.25, 0.0731], ["O", "2e", 0.5585, 0.25, 0.6967], ["O", "2e", 0.6421, 0.25, 0.074]], "relaxed_in": "r²SCAN+U (U = 1 eV on Cr)", "starting_structure": "a calculated one from the Open Quantum Materials Database"}, "values": {"magnetic_order": "antiferromagnetic", "kind_of_order_is_decided_in_this_method": true, "net_moment_μB_per_formula_unit": 0.0, "site_moments_μB": {"Cr1": [2.43, -2.43], "Cr2": [2.39, -2.39]}, "list_of_orders": [{"order": "the ground state's order (spins opposed in all of the Cr1–Cr2 pairs at 2.91 Å, all at 2.96 Å, all of the Cr2–Cr2 pairs at 2.97 Å, none of the Cr1–Cr2 pairs at 3.00 Å, none of the Cr1–Cr1 pairs at 3.97 Å, none of the Cr2–Cr2 pairs at 3.97 Å and none of the Cr1–Cr2 pairs at 5.92 Å)", "energy_meV_per_magnetic_atom": -21}, {"order": "spins opposed in all of the Cr1–Cr2 pairs at 2.91 Å, all at 2.96 Å, all of the Cr2–Cr2 pairs at 2.97 Å, none of the Cr1–Cr2 pairs at 3.00 Å, none of the Cr1–Cr1 pairs at 3.97 Å, none of the Cr2–Cr2 pairs at 3.97 Å and all of the Cr1–Cr2 pairs at 5.92 Å", "energy_meV_per_magnetic_atom": -21}, {"order": "spins opposed in all of the Cr1–Cr2 pairs at 2.91 Å, all at 2.96 Å, none of the Cr2–Cr2 pairs at 2.97 Å, all of the Cr1–Cr2 pairs at 3.00 Å, none of the Cr1–Cr1 pairs at 3.97 Å, none of the Cr2–Cr2 pairs at 3.97 Å and none of the Cr1–Cr2 pairs at 5.92 Å", "energy_meV_per_magnetic_atom": -20}, {"order": "spins opposed in all of the Cr1–Cr2 pairs at 2.91 Å, all at 2.96 Å, half of the Cr2–Cr2 pairs at 2.97 Å, half of the Cr1–Cr2 pairs at 3.00 Å, all of the Cr1–Cr1 pairs at 3.97 Å, all of the Cr2–Cr2 pairs at 3.97 Å and half of the Cr1–Cr2 pairs at 5.92 Å", "energy_meV_per_magnetic_atom": -13.5}, {"order": "parallel spins", "energy_meV_per_magnetic_atom": 0}]}, "ground_state": {"method": "r²SCAN+U", "program": "dft", "energy_above_hull_meV_per_atom": 12}, "notes_on_the_results": {"notes": ["By their coarse meshes of k-points, the list's energies can be several meV off.", "The crystal lies 12 meV per atom above another structure of this formula, a measured one (COD 2002205) in space group Pmmn.", "Spins are opposed in all of the Cr1–Cr2 pairs at 2.87 Å and in all at 2.94 Å. The spins form alternating (101) layers, 2.1 Å apart. The pairs that O bridges at over 140° are Cr–O–Cr at 3.98 Å (159 to 164°), all parallel.", "This is the lowest state found from 27 collinear starts. The list's distances and energies, per Cr, are from rougher runs with fewer k-points, on the structure relaxed from parallel spins. With the two compared states relaxed and with the full k-points, this state lies 26 meV per Cr below parallel spins. The list leaves out further states, from −19.8 up."]}}